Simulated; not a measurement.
{"formula": "Ba2(BO3)Br", "space_group": "P-3m1", "property": "point defect", "of": {"defect": "K on Ba's site", "site": ["Ba", "2d", "1/3", "2/3", 0.7019]}, "method": {"name": "r²SCAN supercell at one k-point, searched from several starting structures in PBEsol, relaxed in VASP, given its energies by single points in our DFT code, corrected for its size, and set against HSE06's band edges", "program": "VASP 6.6.1 for the supercells' structures, with our DFT code for their energies, our DFT code for the band edges and the permittivity, and pydefect 0.10.1 for the correction", "known_error": "Twenty-four acceptors' levels were 0.26 eV from measured ones on average, and mostly too deep, and localised holes were up to 0.8 eV too deep; formation energies were 0.5 eV off for Schottky and Frenkel pairs, nearly all in halides, and a like calculation of neutral oxygen vacancies was 0.8 eV off. All those tests but the oxygen vacancies' had VASP's energies for the supercells, and not our DFT code's. The cells weren't relaxed again in our DFT code, which would usually change the energies only slightly. A capture's relaxation and emission peak are more sensitive to that."}, "notes": ["Charges from +1 to −1 were calculated, in a supercell of 56 atoms whose images lie 11.1 Å apart. There, at one mean-value k-point, away from Γ, VASP relaxed nine defect structures with PBEsol, and then, with r²SCAN, the best at each charge that the defect held. A relaxation stops, often at its first step in the second functional, once it is predicted to gain under 4 meV more in the first or 8 meV in the second, and that gain is counted. One that runs out of steps may have up to 50 meV left. The size correction (after Kumagai and Oba) uses a static permittivity of 7.5 to 9.5 by axis. Of two sites it is on the one that is lowest at a charge of −1, by 0.16 eV in PBEsol. Its other charges were started only there, and on another site its levels may differ.", "The remaining notes are on the crystal's structure and ground state.", "The gap in r²SCAN is typically 20 to 30% too narrow, by our tests."], "caution": "Some of these results are doubtful; see the notes after them.", "values": {"host_band_gap_eV": 4.89, "stable_charges": [0, -1], "further_charges_may_be_stable": true, "transition_levels": [{"charges": "0/-1", "above_valence_band_eV": 1.06, "below_conduction_band_eV": 3.83, "kind": "hole localised at the defect"}], "formation_energy_with_fermi_level_at_valence_band_top_eV": {"0": 1.08, "-1": 2.14}, "formation_energy_with_fermi_level_in_mid_gap_eV": -0.31, "growth_for_these_energies": {"favours_the_defect": "most", "chemical_potentials_from_elements_at_0_K_eV": {"K": -2.61, "Ba": -5.44}, "in_equilibrium_with": ["O₂ gas at 1000 K and 1 bar", "solid Ba₅(BO₃)₃Br from the Materials Project", "solid KBr from the Materials Project", "solid BaB₂O₄ from the Materials Project"]}, "unpaired_electrons": {"0": 1, "-1": 0}, "capture_of_a_carrier": {"charge_before": 0, "captures": "electron", "zero_phonon_line_eV": 3.83, "relaxation_energy_eV": 1.07, "mean_phonon_energy_meV": 76, "huang_rhys_factor": 14.0, "classical_barrier_to_nonradiative_capture_eV": 1.79, "emission_peak_if_radiative_eV": 2.76, "emission_width_at_300_K_eV": 0.71}}, "structure": {"cell": {"a": 5.527, "c": 11.089}, "sites": [["Ba", "2d", "1/3", "2/3", 0.0733], ["Ba", "2d", "1/3", "2/3", 0.7019], ["B", "2c", 0, 0, 0.1322], ["O", "6i", 0.1449, 0.8551, 0.8681], ["Br", "2d", "1/3", "2/3", 0.3874]], "relaxed_in": "r²SCAN", "starting_structure": "a calculated one from the Open Quantum Materials Database"}, "ground_state": {"method": "r²SCAN", "program": "our DFT code", "energy_above_hull_meV_per_atom": 0, "magnetic_order": "none"}, "notes_on_the_results": {"notes": ["Aligned by the mean electrostatic potential, HSE06's valence-band top lies 0.78 eV below r²SCAN's, and its conduction-band bottom 0.21 eV above r²SCAN's, whose gap is 3.89 eV with the supercell's settings. Unless it is said below, a deep level stays put while those edges move, so its depth changes by that edge's shift.", "The formation energies and levels are from single points in our DFT code with r²SCAN, at the same k-point, on the structures that VASP relaxed: the perfect cell's and the defect's at a charge of −1, and also as the trapped hole distorts it. The elements' energies are our DFT code's too, as the chemical potentials are. The structures, the spins, the orbitals that decide which states count and the relaxation that follows a capture are VASP's. So are r²SCAN's own gap and band edges above, and the energy by which the perfect crystal traps a carrier, which therefore compares only roughly with the energies here.", "At the level (0/−1) the hole is localised on a pair of O that were 2.40 Å apart. Its energy is taken from the orbital that it empties, in the distorted cell with that orbital filled, since r²SCAN would spread it out, and moves with the valence-band top from r²SCAN to HSE06. It isn't known whether the defect can turn positive, since no starting structure put a second hole into the first one's distortion.", "At a charge of −1, it has 3 O at 2.70 Å and 4 Br at 3.35 to 3.47 Å, where Ba had 3 O at 2.58 Å and 4 Br at 3.34 to 3.49 Å. At a charge of 0 the defect has the localised hole. It is shared by two O, which close from 2.40 to 2.24 Å and hold 57% and 28% of its orbital.", "At a charge of 0 the defect can capture an electron from the conduction-band bottom, which frees 3.83 eV. The atoms then move, by 3.4 amu^½ Å in mass-weighted distance, and give 1.07 eV to phonons, so the emission peaks at 2.76 eV. Of that relaxation, 0.36 eV is the correction for the cell's size, mostly for the ions' polarisation beyond it. The motion and its forces are only those within the cell. By the forces that set off that motion, the phonons' mean energy is 76 meV, and so the Huang–Rhys factor is 14. That makes the band 0.67 eV wide at half its height in the cold, and 0.71 eV at 300 K. The two states' parabolas cross 1.8 eV up, which is the classical barrier to capture without light. Any error in HSE06's gap passes into these energies. Stiff modes rule the phonons' mean energy, so the Huang–Rhys factor is a lower bound. In our tests in GaN, this method's emission peaks were 0.15 to 0.9 eV too low.", "By this method a hole also traps itself in the perfect crystal, by 0.50 eV, so no more than the rest of its depth binds it to the defect.", "Br₂ and O₂ are taken as no richer than at 1000 K and 1 bar, and all else is at 0 K. With the Fermi level less than 2.75 eV below the conduction-band bottom its energy is below zero, so it would form until it had pushed the Fermi level back.", "Only the nearest neighbours are listed, so longer bonds may be left out. HSE06 often makes so wide a gap too narrow, by a few tenths of an eV or, in the widest, by over 2 eV, so levels may lie further from one edge or both than is given, and one just inside the true gap may be missed. The edges' error also passes into the formation energies of charged states, and of those with a shallow or localised carrier."]}, "run_times": {"this_property": ["Our DFT code, r²SCAN single point (14 atoms, 36 k-points): 6 s on 4 vCPUs (Intel Xeon).", "Our DFT code, HSE06 single point with band energies (14 atoms, 36 k-points, bands at 1 k-point): 27 s on 16 vCPUs (Intel Xeon).", "Our DFT code, r²SCAN single point with band energies (14 atoms, 81 k-points, bands at 4 k-points): 6 s on 4 vCPUs (Intel Xeon).", "Our DFT code, r²SCAN DFPT Γ-point phonons, permittivity and Born charges with their ground state (14 atoms, 36 k-points, further k-points of its own for the field's response): 22 s on 16 vCPUs (AMD EPYC).", "pydefect, finite-size charge corrections, 17 runs: 2 to 4 s each on 4 vCPUs, summing to 45 s.", "Our DFT code, r²SCAN single point, 3 runs (56 atoms, 1 k-point): from 18 s to 36 s (charged cell) on 4 vCPUs (Intel Xeon), summing to 80 s.", "Our DFT code, r²SCAN single point with band energies (14 atoms, 81 k-points, bands at 14 k-points): 14 s on 4 vCPUs (Intel Xeon).", "Its runs, timed or not, include those on the perfect crystal, and any on an element, but not those behind its hull of competing phases."]}}